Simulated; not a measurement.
{"material": "amorphous SiO₂/largely crystalline HfO₂ with an oxide layer of Eu, at 3.6×10¹⁴ cations/cm²", "family": "thinner and thicker dipole layers between amorphous silica and largely crystalline hafnia", "design": {"dopant": "Eu", "codopant": null, "share": 50, "cations": 4}, "added_cations_1e14_per_cm2": {"Eu": 3.63}, "method": "Learned potentials made this structure. NEP89 quenched the two films, and PET-MAD relaxed them, and then, with every mass set to 25 u, melted the middle of the stack at 5000 K, held it at 3200 K for 4.5 ps, cooled it to 1400 K in 9 ps and then to 100 K, and relaxed it. r²SCAN in VASP at 420 eV (PAW, Γ point, dipole correction) then relaxed it for up to 12 steps, towards 0.12 eV/Å. Atoms tagged 0 stayed where the potentials put them, and those tagged 2 moved as one body. A threshold shift is the vacuum step of a blank, which is the same stack with a layer of HfO₂, less this stack's. The learned potential is poor for open 4f shells, so it melted Y in place of Eu, and only the DFT relaxation tells the two apart. There Eu is trivalent, with its 4f electrons held in the core, so their levels are left out of the gap. Our DFT code has no PAW file of Eu, Gd or Yb with 4f in the core, so VASP calculated these cells. The undoped ones are our DFT code's. The blank's layer has as many cations as this one. What HSE06 adds to the blank is taken from a blank with eight. No cell was tested for whether bonds still join the silica to the hafnia.", "check_against_measurements": "At this dose the method failed its check. With La, Al and Y, mean shifts from the blank were 0.165 V off, where predicting no shift gives 0.166, though the three came out in the measured order. From the stack with no layer, which wasn't the check's zero, they were 0.05 V off. The measured values were interpolated or scaled from other doses, and the other elements and quantities are unchecked at this one. No measured shift was compared for Eu.", "limits": "There is no silicon channel, gate metal or fixed charge, and the layer was put at the interface by hand. The potentials have no explicit long-range electrostatics. PET-MAD's energies favour large dipoles more than r²SCAN's do, so it probably exaggerates differences between layers. The slab's free faces can set its gap. The melt's height is fixed by an assumed volume for each oxide, which the added thickness mostly repeats.", "note": "This is one small glass. Its step scatters from glass to glass by 0.6 to 1.2 V, depending on the layer, so only the mean of many is a prediction. A state's shares are of its weight inside VASP's PAW spheres, and another division would give other shares.", "zero_of_the_shifts": "The blank only adds HfO₂ to HfO₂, which should shift nothing, yet its vacuum step lies 0.21 ± 0.05 V from that of the stack with no layer, for an unknown cause. So the zero of these shifts is unsure by about that much, and those from the blank were mostly more negative than the measured ones.", "threshold_shift_of_all_cells_V": {"mean": -0.26, "standard_error": 0.078, "cells": 127, "mean_from_the_stack_with_no_layer": -0.049}, "r2SCAN": {"vacuum_step_hafnia_less_silica_eV": -2.046, "slab_gap_eV": 3.682, "highest_filled_state_shares": {"O": 0.97, "Si": 0.01, "Hf": 0.01, "Eu": 0.01}, "lowest_empty_state_shares": {"O": 0.15, "Si": 0.0, "Hf": 0.85, "Eu": 0.0}, "threshold_shift_V": 0.164, "largest_force_left_eV_per_angstrom": 0.229, "dopants": {"Eu": {"effective_coordination_number": 4.88, "oxygen_bond_angstrom": 2.298, "share_of_its_oxygens_on_Si": 0.53, "share_of_its_oxygens_on_Hf": 0.58}}, "Si_O_Si_bridges": 42, "oxygens_on_one_Si": 12, "O_O_bonds": 0}, "structure_from_the_learned_potentials": {"cell_angstrom": [10.5, 10.5, 28.0], "elements": "O O Si O O O O Si O O O Si O O O Si O Si Si O O O O O O O Si O Si Si O O O Si O O Si O Si O Si O O O O Si O O Si O Si O O O O Si O O Si O O Si Si O O Si Si O Si Si O O O Hf O Hf O Hf Hf Hf Hf Hf O O O O O Hf O O O O O O O Hf O Hf O Hf O Hf O O Hf O Hf O Hf O O O Hf O O O O Hf O O O O O Hf O Hf Hf O O O Hf O Hf O O O O Hf O Hf O O O O Eu O Eu O O Eu Eu O O O", "tags": "0111011001111001111101001101100101010000011001100000110001111011000011011112221212222212111212112221222111221211112221221212112112111111222221211111111111", "positions_angstrom": [[8.967, 6.445, 8.278], [8.982, 2.92, 15.18], [2.548, 3.298, 14.438], [4.916, 6.828, 9.844], [9.405, 0.626, 8.164], [8.0, 5.569, 12.391], [9.312, 4.746, 10.377], [9.169, 3.607, 6.409], [5.308, 5.463, 5.45], [5.586, 3.649, 13.161], [8.583, 8.158, 12.653], [7.67, 7.095, 11.905], [3.638, 7.812, 12.11], [7.286, 8.563, 8.041], [1.901, 3.538, 7.691], [9.938, 3.531, 14.009], [5.403, 9.279, 10.644], [2.054, 4.382, 9.057], [9.161, 10.455, 9.588], [2.449, 9.634, 9.727], [4.008, 9.13, 7.53], [3.628, 4.723, 9.153], [6.119, 5.39, 7.883], [0.86, 5.498, 8.951], [2.441, 1.205, 11.016], [5.83, 1.257, 11.533], [3.455, 10.267, 8.526], [7.092, 3.459, 11.043], [1.503, 10.394, 10.889], [6.698, 5.622, 6.331], [3.082, 10.198, 5.368], [7.538, 0.211, 9.918], [2.336, 0.606, 7.702], [5.869, 0.281, 10.231], [7.866, 4.524, 5.984], [0.885, 3.047, 14.697], [9.377, 0.523, 6.537], [7.292, 7.122, 5.975], [1.704, 3.716, 6.088], [3.676, 7.601, 5.235], [1.979, 0.696, 6.107], [1.347, 9.694, 12.341], [6.05, 7.172, 12.26], [3.804, 6.419, 7.415], [4.608, 0.813, 9.049], [5.79, 0.226, 15.195], [4.317, 3.154, 10.97], [8.884, 2.026, 6.084], [8.414, 7.812, 8.952], [9.402, 3.874, 7.994], [4.685, 5.792, 8.606], [0.396, 0.261, 5.959], [10.422, 0.385, 10.532], [1.776, 3.603, 10.444], [2.661, 4.949, 5.525], [9.754, 5.168, 8.899], [0.123, 4.007, 5.726], [9.326, 3.194, 12.54], [5.712, 2.894, 11.762], [2.593, 2.858, 12.905], [7.705, 7.274, 10.306], [7.172, 8.71, 6.408], [8.418, 4.206, 11.591], [3.195, 4.747, 14.633], [8.358, 9.813, 6.038], [4.127, 9.036, 5.914], [3.829, 6.07, 5.832], [2.122, 2.226, 5.531], [4.922, 7.794, 11.166], [2.808, 2.717, 11.33], [5.762, 9.239, 5.742], [9.515, 8.872, 9.378], [6.007, 7.484, 17.572], [7.186, 3.217, 16.401], [2.109, 4.15, 17.263], [3.858, 9.459, 21.23], [0.357, 5.578, 22.71], [2.105, 1.622, 22.334], [4.08, 8.304, 17.06], [7.354, 4.215, 21.24], [5.53, 5.691, 18.56], [2.106, 6.874, 22.338], [9.096, 5.625, 20.759], [7.358, 8.023, 22.765], [9.094, 0.374, 20.747], [0.356, 8.02, 22.761], [3.965, 9.625, 19.092], [0.356, 4.212, 21.236], [7.201, 9.888, 15.071], [4.03, 7.568, 15.292], [8.558, 2.156, 17.682], [5.609, 8.344, 20.95], [3.534, 1.535, 18.384], [2.105, 5.624, 20.755], [0.307, 9.654, 19.124], [0.205, 8.236, 17.079], [7.354, 2.77, 22.763], [7.356, 9.461, 21.231], [9.102, 3.098, 20.947], [9.268, 5.861, 18.646], [9.105, 8.344, 20.946], [0.355, 9.46, 21.232], [7.35, 0.328, 22.705], [0.249, 4.408, 19.092], [7.458, 8.843, 16.951], [8.704, 7.685, 18.093], [9.102, 1.624, 22.333], [5.604, 3.098, 20.949], [2.08, 0.124, 18.631], [5.607, 5.627, 20.757], [2.168, 9.152, 17.229], [5.371, 4.566, 16.874], [8.87, 5.873, 15.373], [4.51, 10.283, 14.368], [3.857, 0.325, 22.704], [2.108, 3.095, 20.944], [0.356, 2.768, 22.756], [9.285, 0.556, 18.542], [5.603, 0.375, 20.745], [3.856, 8.019, 22.761], [7.33, 4.984, 19.129], [2.106, 8.345, 20.946], [7.328, 10.091, 18.81], [5.608, 6.874, 22.343], [5.456, 10.051, 16.829], [3.881, 3.171, 17.238], [5.604, 1.621, 22.334], [0.677, 7.037, 18.819], [3.924, 4.403, 19.131], [0.348, 0.327, 22.703], [5.443, 0.608, 18.658], [7.092, 4.98, 15.126], [2.022, 5.585, 18.667], [10.478, 6.241, 16.665], [9.33, 9.894, 16.887], [0.645, 1.445, 18.054], [7.353, 5.578, 22.721], [9.105, 6.875, 22.342], [3.853, 2.767, 22.763], [3.856, 4.211, 21.237], [2.103, 0.372, 20.751], [5.88, 2.352, 17.902], [3.856, 5.577, 22.712], [3.625, 6.772, 18.24], [2.849, 8.922, 13.771], [8.702, 4.672, 17.068], [5.136, 5.5, 14.177], [3.218, 2.323, 15.561], [6.217, 1.775, 15.378], [0.049, 3.25, 16.993], [9.39, 9.371, 14.133], [0.672, 8.644, 15.091], [10.09, 5.137, 14.057], [8.501, 7.804, 15.483]]}, "structure_after_r2SCAN": {"cell_angstrom": [10.5, 10.5, 28.0], "elements": "O O Si O O O O Si O O O Si O O O Si O Si Si O O O O O O O Si O Si Si O O O Si O O Si O Si O Si O O O O Si O O Si O Si O O O O Si O O Si O O Si Si O O Si Si O Si Si O O O Hf O Hf O Hf Hf Hf Hf Hf O O O O O Hf O O O O O O O Hf O Hf O Hf O Hf O O Hf O Hf O Hf O O O Hf O O O O Hf O O O O O Hf O Hf Hf O O O Hf O Hf O O O O Hf O Hf O O O O Eu O Eu O O Eu Eu O O O", "tags": "0111011001111001111101001101100101010000011001100000110001111011000011011112221212222212111212112221222111221211112221221212112112111111222221211111111111", "positions_angstrom": [[8.967, 6.445, 8.278], [9.032, 3.118, 15.075], [2.592, 3.455, 14.291], [4.93, 6.823, 9.847], [9.405, 0.626, 8.164], [7.844, 5.487, 12.287], [9.317, 4.771, 10.373], [9.169, 3.607, 6.409], [5.308, 5.463, 5.45], [5.581, 3.746, 13.005], [8.686, 7.959, 12.677], [7.668, 7.047, 11.87], [3.654, 7.814, 12.113], [7.286, 8.563, 8.041], [1.901, 3.538, 7.691], [9.954, 3.686, 13.868], [5.368, 9.293, 10.607], [2.048, 4.382, 9.054], [9.128, 10.462, 9.575], [2.417, 9.615, 9.704], [4.008, 9.13, 7.53], [3.611, 4.754, 9.174], [6.119, 5.39, 7.883], [0.86, 5.498, 8.951], [2.415, 1.146, 11.026], [5.831, 1.248, 11.534], [3.455, 10.267, 8.526], [7.086, 3.387, 10.892], [1.443, 10.373, 10.844], [6.698, 5.622, 6.331], [3.082, 10.198, 5.368], [7.52, 0.2, 9.925], [2.336, 0.606, 7.702], [5.85, 0.291, 10.216], [7.866, 4.524, 5.984], [0.922, 3.223, 14.501], [9.377, 0.523, 6.537], [7.292, 7.122, 5.975], [1.704, 3.716, 6.088], [3.676, 7.601, 5.235], [1.979, 0.696, 6.107], [1.201, 9.67, 12.291], [6.071, 7.266, 12.246], [3.804, 6.419, 7.415], [4.608, 0.813, 9.049], [5.87, 0.483, 15.048], [4.317, 3.071, 10.833], [8.884, 2.026, 6.084], [8.414, 7.812, 8.952], [9.402, 3.874, 7.994], [4.685, 5.792, 8.606], [0.396, 0.261, 5.959], [10.372, 0.412, 10.529], [1.764, 3.545, 10.407], [2.661, 4.949, 5.525], [9.754, 5.168, 8.899], [0.123, 4.007, 5.726], [9.31, 3.208, 12.452], [5.699, 2.897, 11.666], [2.712, 2.81, 12.843], [7.688, 7.295, 10.293], [7.172, 8.71, 6.408], [8.363, 4.165, 11.498], [3.163, 4.938, 14.359], [8.358, 9.813, 6.038], [4.127, 9.036, 5.914], [3.829, 6.07, 5.832], [2.122, 2.226, 5.531], [4.916, 7.817, 11.139], [2.821, 2.664, 11.263], [5.762, 9.239, 5.742], [9.508, 8.878, 9.39], [6.122, 7.774, 17.41], [7.281, 3.474, 16.261], [2.25, 4.524, 17.1], [3.966, 9.826, 21.044], [0.464, 5.944, 22.524], [2.213, 1.989, 22.148], [4.192, 8.617, 16.972], [7.461, 4.582, 21.054], [5.634, 5.998, 18.368], [2.214, 7.241, 22.152], [9.204, 5.992, 20.573], [7.466, 8.389, 22.579], [9.202, 0.741, 20.561], [0.464, 8.387, 22.575], [4.073, 9.943, 18.924], [0.463, 4.578, 21.05], [7.276, 10.141, 14.891], [4.069, 7.761, 15.273], [8.634, 2.442, 17.561], [5.716, 8.711, 20.764], [3.644, 1.829, 18.254], [2.212, 5.991, 20.569], [0.419, 9.964, 18.966], [0.265, 8.526, 16.938], [7.461, 3.136, 22.577], [7.463, 9.827, 21.045], [9.21, 3.465, 20.761], [9.354, 6.16, 18.452], [9.213, 8.711, 20.76], [0.462, 9.826, 21.046], [7.458, 0.694, 22.519], [0.369, 4.762, 18.926], [7.566, 9.139, 16.778], [8.807, 7.989, 17.951], [9.209, 1.991, 22.147], [5.712, 3.465, 20.763], [2.176, 0.429, 18.449], [5.715, 5.993, 20.571], [2.273, 9.458, 17.056], [5.421, 4.872, 16.698], [8.928, 6.147, 15.19], [4.558, 10.489, 14.29], [3.965, 0.692, 22.518], [2.215, 3.462, 20.758], [0.464, 3.135, 22.57], [9.378, 0.847, 18.372], [5.711, 0.742, 20.559], [3.964, 8.386, 22.575], [7.43, 5.297, 18.955], [2.214, 8.712, 20.76], [7.429, 10.388, 18.681], [5.715, 7.24, 22.157], [5.578, 10.33, 16.697], [3.972, 3.466, 17.128], [5.711, 1.987, 22.148], [0.801, 7.358, 18.599], [4.033, 4.715, 18.966], [0.455, 0.694, 22.517], [5.556, 0.913, 18.489], [7.186, 5.197, 14.988], [2.146, 5.925, 18.507], [10.508, 6.522, 16.496], [9.416, 10.186, 16.742], [0.738, 1.718, 17.901], [7.46, 5.945, 22.535], [9.212, 7.242, 22.156], [3.96, 3.134, 22.577], [3.964, 4.578, 21.051], [2.21, 0.739, 20.565], [5.963, 2.663, 17.755], [3.963, 5.944, 22.526], [3.766, 7.11, 18.179], [2.874, 9.048, 13.752], [8.774, 4.958, 16.892], [5.171, 5.684, 14.011], [3.237, 2.582, 15.504], [6.278, 2.037, 15.246], [0.18, 3.545, 16.822], [9.548, 9.53, 13.831], [0.756, 8.834, 14.977], [10.081, 5.294, 13.873], [8.578, 8.073, 15.381]]}, "run_times": ["melt and quench of 2 cells with the learned potential PET-MAD, 64 runs (154 atoms): 1,886 to 5,614 s each on 4 vCPUs (AMD EPYC, Intel Xeon).", "r²SCAN relaxation in VASP, 127 runs (154 atoms): 874 to 3,984 s each on 16 vCPUs (AMD EPYC, Intel Xeon).", "HSE06 single point in VASP, 4 runs (154 atoms): 1,485 to 1,872 s each on 16 vCPUs (AMD EPYC, Intel Xeon)."]}